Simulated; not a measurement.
{"series": "addition to dangling bonds, as the reaction changes (crystal: 4H-SiC; face: (0001) with bilayer steps; cover of the other sites: H; at two neighbouring atoms of a step's edge (bare C and bare C))", "what_changes": "the reaction", "about": "These values are gathered from the members' own records, and the series may have further members that aren't given here. A pair of members is compared in the methods that have both. The methods disagree on it if two put it in opposite orders, each by more than any stated margin, and it's otherwise too close to tell if one is within that margin. Signs are counted likewise. A percentage is null where the mean size is within the margin. Agreement between methods doesn't show that they're right.", "quantities": [{"quantity": "the barrier from the lowest earlier minimum on the surface to the saddle, in eV", "methods_and_checks": ["Plane-wave PAW DFT on slabs in the DFT code, with no zero-point terms. A learned potential proposed the structures, r²SCAN+rVV10 converged them, and any other method is a single point on those. This sort of step missed our check against measurements. Against the measured activation energy of acetylene's sticking on Si(001), with zero-point terms added and the lowest of our mechanisms, r²SCAN+rVV10 was 0.50 eV too low (311% of its size). On the same structures the error was 0.48 eV (302%) in HSE06-D3(BJ), 0.41 eV (255%) in rev-vdW-DF2, 0.01 eV (6%) in RPBE. An apparent activation energy of sticking is only a rough measure of the saddle's energy from the gas. RPBE has no dispersion term, so can put a state that dispersion binds, as it does a large adsorbed molecule, far too high. The methods' agreement is therefore also counted without it."], "members": [{"member": "C₂H₂(g) → C₂H₂*", "note": "Its own record lists a doubt.", "r²SCAN+rVV10": 0.32, "HSE06-D3(BJ)": 0.34, "rev-vdW-DF2": 0.29, "RPBE": 0.54, "ωB97M-V": 0.48}, {"member": "C₂H₄(g) → C₂H₄*", "note": "Its own record lists a doubt.", "r²SCAN+rVV10": 0.3, "HSE06-D3(BJ)": 0.31, "rev-vdW-DF2": 0.29, "RPBE": 0.56, "ωB97M-V": 0.45}, {"member": "N₂(g) → N₂*", "note": "Its own record lists a doubt.", "r²SCAN+rVV10": 1.07, "HSE06-D3(BJ)": 1.09, "rev-vdW-DF2": 0.91, "RPBE": 1.29}, {"member": "SiCl₂(g) → SiCl₂*", "note": "Its own record lists a doubt. Its barrier counts from a state that already has one of the new bonds, so its saddle is only the later part's.", "r²SCAN+rVV10": 0.05, "HSE06-D3(BJ)": 0.03, "rev-vdW-DF2": 0.02, "RPBE": 0.0}, {"member": "SiHCl(g) → SiHCl*", "note": "Its own record lists a doubt. Its barrier counts from a state that already has one of the new bonds, so its saddle is only the later part's.", "r²SCAN+rVV10": 0.07, "HSE06-D3(BJ)": 0.04, "rev-vdW-DF2": 0.04, "RPBE": 0.03, "ωB97M-V": 0.09}, {"member": "SiH₂(g) → SiH₂*", "note": "Its own record lists a doubt. Its barrier counts from a state that already has one of the new bonds, so its saddle is only the later part's.", "r²SCAN+rVV10": 0.06, "HSE06-D3(BJ)": 0.06, "rev-vdW-DF2": 0.02, "RPBE": 0.0, "ωB97M-V": 0.13}], "agreement": {"margin": 0.03, "all methods but RPBE": {"on_each_member's_sign": {"agree": 4, "disagree": 0, "too_close_to_tell": 2}, "on_each_pair's_order": {"agree": 11, "disagree": 0, "too_close_to_tell": 4}}, "all methods": {"on_each_member's_sign": {"agree": 3, "disagree": 0, "too_close_to_tell": 3}, "on_each_pair's_order": {"agree": 11, "disagree": 0, "too_close_to_tell": 4}}, "HSE06-D3(BJ) against r²SCAN+rVV10": {"on_each_member's_sign": {"agree": 5, "disagree": 0, "too_close_to_tell": 1}, "on_each_pair's_order": {"agree": 11, "disagree": 0, "too_close_to_tell": 4}, "mean_difference": 0.0, "mean_absolute_difference_as_percent_of_the_mean_size": 5.3, "mean_absolute_difference_in_changes_between_members_as_percent_of_their_mean_size": 6.2}, "rev-vdW-DF2 against r²SCAN+rVV10": {"on_each_member's_sign": {"agree": 4, "disagree": 0, "too_close_to_tell": 2}, "on_each_pair's_order": {"agree": 11, "disagree": 0, "too_close_to_tell": 4}, "mean_difference": -0.05, "mean_absolute_difference_as_percent_of_the_mean_size": 16.0, "mean_absolute_difference_in_changes_between_members_as_percent_of_their_mean_size": 12.8}, "ωB97M-V against r²SCAN+rVV10": {"on_each_member's_sign": {"agree": 4, "disagree": 0}, "on_each_pair's_order": {"agree": 4, "disagree": 0, "too_close_to_tell": 2}, "mean_difference": 0.1, "mean_absolute_difference_as_percent_of_the_mean_size": 53.3, "mean_absolute_difference_in_changes_between_members_as_percent_of_their_mean_size": 49.5}, "RPBE against r²SCAN+rVV10": {"on_each_member's_sign": {"agree": 3, "disagree": 0, "too_close_to_tell": 3}, "on_each_pair's_order": {"agree": 11, "disagree": 0, "too_close_to_tell": 4}, "mean_difference": 0.0917, "mean_absolute_difference_as_percent_of_the_mean_size": 45.5, "mean_absolute_difference_in_changes_between_members_as_percent_of_their_mean_size": 43.7}}}, {"quantity": "the largest rise on the whole way from the reactants to the products, any desorption included, in eV", "methods_and_checks": ["Plane-wave PAW DFT on slabs in the DFT code, with no zero-point terms. A learned potential proposed the structures, r²SCAN+rVV10 converged them, and any other method is a single point on those. This sort of step missed our check against measurements. Against the measured activation energy of acetylene's sticking on Si(001), with zero-point terms added and the lowest of our mechanisms, r²SCAN+rVV10 was 0.50 eV too low (311% of its size). On the same structures the error was 0.48 eV (302%) in HSE06-D3(BJ), 0.41 eV (255%) in rev-vdW-DF2, 0.01 eV (6%) in RPBE. An apparent activation energy of sticking is only a rough measure of the saddle's energy from the gas. RPBE has no dispersion term, so can put a state that dispersion binds, as it does a large adsorbed molecule, far too high. The methods' agreement is therefore also counted without it."], "members": [{"member": "C₂H₂(g) → C₂H₂*", "note": "Its own record lists a doubt.", "r²SCAN+rVV10": 0.32, "HSE06-D3(BJ)": 0.34, "rev-vdW-DF2": 0.29, "RPBE": 0.61, "ωB97M-V": 0.48}, {"member": "C₂H₄(g) → C₂H₄*", "note": "Its own record lists a doubt.", "r²SCAN+rVV10": 0.3, "HSE06-D3(BJ)": 0.31, "rev-vdW-DF2": 0.29, "RPBE": 0.71, "ωB97M-V": 0.45}, {"member": "N₂(g) → N₂*", "note": "Its own record lists a doubt.", "r²SCAN+rVV10": 1.07, "HSE06-D3(BJ)": 1.09, "rev-vdW-DF2": 0.91, "RPBE": 1.35}, {"member": "SiCl₂(g) → SiCl₂*", "note": "Its own record lists a doubt. Its barrier counts from a state that already has one of the new bonds, so its saddle is only the later part's.", "r²SCAN+rVV10": 0.05, "HSE06-D3(BJ)": 0.03, "rev-vdW-DF2": 0.02, "RPBE": 0.0}, {"member": "SiHCl(g) → SiHCl*", "note": "Its own record lists a doubt. Its barrier counts from a state that already has one of the new bonds, so its saddle is only the later part's.", "r²SCAN+rVV10": 0.07, "HSE06-D3(BJ)": 0.04, "rev-vdW-DF2": 0.04, "RPBE": 0.03, "ωB97M-V": 0.09}, {"member": "SiH₂(g) → SiH₂*", "note": "Its own record lists a doubt. Its barrier counts from a state that already has one of the new bonds, so its saddle is only the later part's.", "r²SCAN+rVV10": 0.06, "HSE06-D3(BJ)": 0.06, "rev-vdW-DF2": 0.02, "RPBE": 0.0, "ωB97M-V": 0.13}], "agreement": {"margin": 0.03, "all methods but RPBE": {"on_each_member's_sign": {"agree": 4, "disagree": 0, "too_close_to_tell": 2}, "on_each_pair's_order": {"agree": 11, "disagree": 0, "too_close_to_tell": 4}}, "all methods": {"on_each_member's_sign": {"agree": 3, "disagree": 0, "too_close_to_tell": 3}, "on_each_pair's_order": {"agree": 11, "disagree": 0, "too_close_to_tell": 4}}, "HSE06-D3(BJ) against r²SCAN+rVV10": {"on_each_member's_sign": {"agree": 5, "disagree": 0, "too_close_to_tell": 1}, "on_each_pair's_order": {"agree": 11, "disagree": 0, "too_close_to_tell": 4}, "mean_difference": 0.0, "mean_absolute_difference_as_percent_of_the_mean_size": 5.3, "mean_absolute_difference_in_changes_between_members_as_percent_of_their_mean_size": 6.2}, "rev-vdW-DF2 against r²SCAN+rVV10": {"on_each_member's_sign": {"agree": 4, "disagree": 0, "too_close_to_tell": 2}, "on_each_pair's_order": {"agree": 11, "disagree": 0, "too_close_to_tell": 4}, "mean_difference": -0.05, "mean_absolute_difference_as_percent_of_the_mean_size": 16.0, "mean_absolute_difference_in_changes_between_members_as_percent_of_their_mean_size": 12.8}, "ωB97M-V against r²SCAN+rVV10": {"on_each_member's_sign": {"agree": 4, "disagree": 0}, "on_each_pair's_order": {"agree": 4, "disagree": 0, "too_close_to_tell": 2}, "mean_difference": 0.1, "mean_absolute_difference_as_percent_of_the_mean_size": 53.3, "mean_absolute_difference_in_changes_between_members_as_percent_of_their_mean_size": 49.5}, "RPBE against r²SCAN+rVV10": {"on_each_member's_sign": {"agree": 3, "disagree": 0, "too_close_to_tell": 3}, "on_each_pair's_order": {"agree": 11, "disagree": 0, "too_close_to_tell": 4}, "mean_difference": 0.138, "mean_absolute_difference_as_percent_of_the_mean_size": 60.4, "mean_absolute_difference_in_changes_between_members_as_percent_of_their_mean_size": 60.4}}}, {"quantity": "the saddle's energy from the gas, in eV", "methods_and_checks": ["Plane-wave PAW DFT on slabs in the DFT code, with no zero-point terms. A learned potential proposed the structures, r²SCAN+rVV10 converged them, and any other method is a single point on those. This sort of step missed our check against measurements. Against the measured activation energy of acetylene's sticking on Si(001), with zero-point terms added and the lowest of our mechanisms, r²SCAN+rVV10 was 0.50 eV too low (311% of its size). On the same structures the error was 0.48 eV (302%) in HSE06-D3(BJ), 0.41 eV (255%) in rev-vdW-DF2, 0.01 eV (6%) in RPBE. An apparent activation energy of sticking is only a rough measure of the saddle's energy from the gas. RPBE has no dispersion term, so can put a state that dispersion binds, as it does a large adsorbed molecule, far too high. The methods' agreement is therefore also counted without it."], "members": [{"member": "C₂H₂(g) → C₂H₂*", "note": "Its own record lists a doubt.", "r²SCAN+rVV10": 0.12, "HSE06-D3(BJ)": 0.07, "rev-vdW-DF2": 0.09, "RPBE": 0.61, "ωB97M-V": 0.23}, {"member": "C₂H₄(g) → C₂H₄*", "note": "Its own record lists a doubt.", "r²SCAN+rVV10": 0.06, "HSE06-D3(BJ)": 0.0, "rev-vdW-DF2": 0.05, "RPBE": 0.71, "ωB97M-V": 0.16}, {"member": "N₂(g) → N₂*", "note": "Its own record lists a doubt.", "r²SCAN+rVV10": 0.95, "HSE06-D3(BJ)": 0.93, "rev-vdW-DF2": 0.79, "RPBE": 1.35}, {"member": "SiCl₂(g) → SiCl₂*", "note": "Its own record lists a doubt. Its barrier counts from a state that already has one of the new bonds, so its saddle is only the later part's.", "r²SCAN+rVV10": -2.34, "HSE06-D3(BJ)": -2.71, "rev-vdW-DF2": -2.3, "RPBE": -1.39}, {"member": "SiHCl(g) → SiHCl*", "note": "Its own record lists a doubt. Its barrier counts from a state that already has one of the new bonds, so its saddle is only the later part's.", "r²SCAN+rVV10": -3.25, "HSE06-D3(BJ)": -3.58, "rev-vdW-DF2": -3.22, "RPBE": -2.46, "ωB97M-V": -3.33}, {"member": "SiH₂(g) → SiH₂*", "note": "Its own record lists a doubt. Its barrier counts from a state that already has one of the new bonds, so its saddle is only the later part's.", "r²SCAN+rVV10": -3.67, "HSE06-D3(BJ)": -3.96, "rev-vdW-DF2": -3.68, "RPBE": -3.07, "ωB97M-V": -3.72}], "agreement": {"margin": 0.03, "all methods but RPBE": {"on_each_member's_sign": {"agree": 5, "disagree": 0, "too_close_to_tell": 1}, "on_each_pair's_order": {"agree": 15, "disagree": 0}}, "all methods": {"on_each_member's_sign": {"agree": 5, "disagree": 0, "too_close_to_tell": 1}, "on_each_pair's_order": {"agree": 14, "disagree": 1}}, "HSE06-D3(BJ) against r²SCAN+rVV10": {"on_each_member's_sign": {"agree": 5, "disagree": 0, "too_close_to_tell": 1}, "on_each_pair's_order": {"agree": 15, "disagree": 0}, "mean_difference": -0.187, "mean_absolute_difference_as_percent_of_the_mean_size": 10.8, "mean_absolute_difference_in_changes_between_members_as_percent_of_their_mean_size": 7.9}, "rev-vdW-DF2 against r²SCAN+rVV10": {"on_each_member's_sign": {"agree": 6, "disagree": 0}, "on_each_pair's_order": {"agree": 15, "disagree": 0}, "mean_difference": -0.0233, "mean_absolute_difference_as_percent_of_the_mean_size": 2.7, "mean_absolute_difference_in_changes_between_members_as_percent_of_their_mean_size": 3.3}, "ωB97M-V against r²SCAN+rVV10": {"on_each_member's_sign": {"agree": 4, "disagree": 0}, "on_each_pair's_order": {"agree": 6, "disagree": 0}, "mean_difference": 0.02, "mean_absolute_difference_as_percent_of_the_mean_size": 4.8, "mean_absolute_difference_in_changes_between_members_as_percent_of_their_mean_size": 4.9}, "RPBE against r²SCAN+rVV10": {"on_each_member's_sign": {"agree": 6, "disagree": 0}, "on_each_pair's_order": {"agree": 14, "disagree": 1}, "mean_difference": 0.647, "mean_absolute_difference_as_percent_of_the_mean_size": 37.3, "mean_absolute_difference_in_changes_between_members_as_percent_of_their_mean_size": 10.4}}}, {"quantity": "the adsorption energy, in eV", "methods_and_checks": ["Plane-wave PAW DFT on slabs in the DFT code, with no zero-point terms. A learned potential proposed the structures, r²SCAN+rVV10 converged them, and any other method is a single point on those. This sort of step missed our check against measurements. Against the measured activation energy of acetylene's sticking on Si(001), with zero-point terms added and the lowest of our mechanisms, r²SCAN+rVV10 was 0.50 eV too low (311% of its size). On the same structures the error was 0.48 eV (302%) in HSE06-D3(BJ), 0.41 eV (255%) in rev-vdW-DF2, 0.01 eV (6%) in RPBE. An apparent activation energy of sticking is only a rough measure of the saddle's energy from the gas. RPBE has no dispersion term, so can put a state that dispersion binds, as it does a large adsorbed molecule, far too high. The methods' agreement is therefore also counted without it."], "members": [{"member": "C₂H₂(g) → C₂H₂*", "note": "Its own record lists a doubt.", "r²SCAN+rVV10": -0.2, "HSE06-D3(BJ)": -0.26, "rev-vdW-DF2": -0.2, "RPBE": 0.08, "ωB97M-V": -0.25}, {"member": "C₂H₄(g) → C₂H₄*", "note": "Its own record lists a doubt.", "r²SCAN+rVV10": -0.24, "HSE06-D3(BJ)": -0.31, "rev-vdW-DF2": -0.23, "RPBE": 0.14, "ωB97M-V": -0.3}, {"member": "N₂(g) → N₂*", "note": "Its own record lists a doubt.", "r²SCAN+rVV10": -0.12, "HSE06-D3(BJ)": -0.15, "rev-vdW-DF2": -0.12, "RPBE": 0.06}, {"member": "SiCl₂(g) → SiCl₂*", "note": "The gas was only found bound by one of the step's own new bonds."}, {"member": "SiHCl(g) → SiHCl*", "note": "The gas was only found bound by one of the step's own new bonds."}, {"member": "SiH₂(g) → SiH₂*", "note": "The gas was only found bound by one of the step's own new bonds."}], "agreement": {"margin": 0.03, "all methods but RPBE": {"on_each_member's_sign": {"agree": 3, "disagree": 0}, "on_each_pair's_order": {"agree": 2, "disagree": 0, "too_close_to_tell": 1}}, "all methods": {"on_each_member's_sign": {"agree": 0, "disagree": 3}, "on_each_pair's_order": {"agree": 0, "disagree": 2, "too_close_to_tell": 1}}, "HSE06-D3(BJ) against r²SCAN+rVV10": {"on_each_member's_sign": {"agree": 3, "disagree": 0}, "on_each_pair's_order": {"agree": 3, "disagree": 0}, "mean_difference": -0.0533, "mean_absolute_difference_as_percent_of_the_mean_size": 28.6, "mean_absolute_difference_in_changes_between_members_as_percent_of_their_mean_size": 33.3}, "rev-vdW-DF2 against r²SCAN+rVV10": {"on_each_member's_sign": {"agree": 3, "disagree": 0}, "on_each_pair's_order": {"agree": 2, "disagree": 0, "too_close_to_tell": 1}, "mean_difference": 0.00333, "mean_absolute_difference_as_percent_of_the_mean_size": 1.8, "mean_absolute_difference_in_changes_between_members_as_percent_of_their_mean_size": 8.3}, "ωB97M-V against r²SCAN+rVV10": {"on_each_member's_sign": {"agree": 2, "disagree": 0}, "on_each_pair's_order": {"agree": 1, "disagree": 0}, "mean_difference": -0.055, "mean_absolute_difference_as_percent_of_the_mean_size": 25.0, "mean_absolute_difference_in_changes_between_members_as_percent_of_their_mean_size": 25.0}, "RPBE against r²SCAN+rVV10": {"on_each_member's_sign": {"agree": 0, "disagree": 3}, "on_each_pair's_order": {"agree": 0, "disagree": 2, "too_close_to_tell": 1}, "mean_difference": 0.28, "mean_absolute_difference_as_percent_of_the_mean_size": 150.0, "mean_absolute_difference_in_changes_between_members_as_percent_of_their_mean_size": 166.7}}}, {"quantity": "the reaction energy, in eV", "methods_and_checks": ["Plane-wave PAW DFT on slabs in the DFT code, with no zero-point terms. A learned potential proposed the structures, r²SCAN+rVV10 converged them, and any other method is a single point on those. This sort of step missed our check against measurements. Against the measured activation energy of acetylene's sticking on Si(001), with zero-point terms added and the lowest of our mechanisms, r²SCAN+rVV10 was 0.50 eV too low (311% of its size). On the same structures the error was 0.48 eV (302%) in HSE06-D3(BJ), 0.41 eV (255%) in rev-vdW-DF2, 0.01 eV (6%) in RPBE. An apparent activation energy of sticking is only a rough measure of the saddle's energy from the gas. RPBE has no dispersion term, so can put a state that dispersion binds, as it does a large adsorbed molecule, far too high. The methods' agreement is therefore also counted without it."], "members": [{"member": "C₂H₂(g) → C₂H₂*", "note": "Its own record lists a doubt.", "r²SCAN+rVV10": -3.97, "HSE06-D3(BJ)": -4.37, "rev-vdW-DF2": -4.17, "RPBE": -3.37, "ωB97M-V": -4.33}, {"member": "C₂H₄(g) → C₂H₄*", "note": "Its own record lists a doubt.", "r²SCAN+rVV10": -3.06, "HSE06-D3(BJ)": -3.48, "rev-vdW-DF2": -3.24, "RPBE": -2.29, "ωB97M-V": -3.55}, {"member": "N₂(g) → N₂*", "note": "Its own record lists a doubt.", "r²SCAN+rVV10": 0.69, "HSE06-D3(BJ)": 0.52, "rev-vdW-DF2": 0.27, "RPBE": 1.0}, {"member": "SiCl₂(g) → SiCl₂*", "note": "Its own record lists a doubt. Its barrier counts from a state that already has one of the new bonds, so its saddle is only the later part's.", "r²SCAN+rVV10": -2.6, "HSE06-D3(BJ)": -3.01, "rev-vdW-DF2": -2.59, "RPBE": -1.68}, {"member": "SiHCl(g) → SiHCl*", "note": "Its own record lists a doubt. Its barrier counts from a state that already has one of the new bonds, so its saddle is only the later part's.", "r²SCAN+rVV10": -3.52, "HSE06-D3(BJ)": -3.89, "rev-vdW-DF2": -3.5, "RPBE": -2.82, "ωB97M-V": -3.7}, {"member": "SiH₂(g) → SiH₂*", "note": "Its own record lists a doubt. Its barrier counts from a state that already has one of the new bonds, so its saddle is only the later part's.", "r²SCAN+rVV10": -4.12, "HSE06-D3(BJ)": -4.46, "rev-vdW-DF2": -4.1, "RPBE": -3.54, "ωB97M-V": -4.32}], "agreement": {"margin": 0.03, "all methods but RPBE": {"on_each_member's_sign": {"agree": 6, "disagree": 0}, "on_each_pair's_order": {"agree": 14, "disagree": 1}}, "all methods": {"on_each_member's_sign": {"agree": 6, "disagree": 0}, "on_each_pair's_order": {"agree": 14, "disagree": 1}}, "HSE06-D3(BJ) against r²SCAN+rVV10": {"on_each_member's_sign": {"agree": 6, "disagree": 0}, "on_each_pair's_order": {"agree": 15, "disagree": 0}, "mean_difference": -0.352, "mean_absolute_difference_as_percent_of_the_mean_size": 11.7, "mean_absolute_difference_in_changes_between_members_as_percent_of_their_mean_size": 5.2}, "rev-vdW-DF2 against r²SCAN+rVV10": {"on_each_member's_sign": {"agree": 6, "disagree": 0}, "on_each_pair's_order": {"agree": 14, "disagree": 1}, "mean_difference": -0.125, "mean_absolute_difference_as_percent_of_the_mean_size": 4.7, "mean_absolute_difference_in_changes_between_members_as_percent_of_their_mean_size": 10.7}, "ωB97M-V against r²SCAN+rVV10": {"on_each_member's_sign": {"agree": 4, "disagree": 0}, "on_each_pair's_order": {"agree": 5, "disagree": 0, "too_close_to_tell": 1}, "mean_difference": -0.307, "mean_absolute_difference_as_percent_of_the_mean_size": 8.4, "mean_absolute_difference_in_changes_between_members_as_percent_of_their_mean_size": 30.0}, "RPBE against r²SCAN+rVV10": {"on_each_member's_sign": {"agree": 6, "disagree": 0}, "on_each_pair's_order": {"agree": 15, "disagree": 0}, "mean_difference": 0.647, "mean_absolute_difference_as_percent_of_the_mean_size": 21.6, "mean_absolute_difference_in_changes_between_members_as_percent_of_their_mean_size": 13.0}}}]}